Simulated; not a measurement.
{"formula": "Ac2PH2Cl", "space_group": "P-3m1", "property": "Bader charges", "method": {"name": "r²SCAN, with Bader's analysis of the density", "program": "our DFT code", "known_error": "In our tests on over 100 crystals, our DFT code's and VASP's mean charges of an element differed by 0.01 e in the median, and by about 0.3 e at most, in perchlorates, where our DFT code's match a calculation with all the electrons."}, "notes": ["A Bader charge is not an oxidation state: in a salt it's usually smaller, and in an alloy it also counts how the atoms share the space.", "Our own script averages the atoms' charges, and gives any maximum of the density on a bond between two like atoms of a non-metal or metalloid to those atoms.", "The values leave out spin–orbit coupling.", "The remaining notes are on the crystal's structure and ground state.", "The gap in r²SCAN is typically 20 to 30% too narrow, by our tests."], "structure": {"cell": {"a": 4.288, "c": 8.049}, "sites": [["Ac", "2d", "1/3", "2/3", 0.2313], ["P", "1a", 0, 0, 0], ["H", "2d", "1/3", "2/3", 0.7256], ["Cl", "1b", 0, 0, 0.5]], "relaxed_in": "r²SCAN", "starting_structure": "a calculated one from the Alexandria database"}, "values": {"mean_charges_e": {"Ac": 1.98, "P": -1.77, "H": -0.68, "Cl": -0.83}, "mean_basin_volumes_Å3": {"Ac": 24.5, "P": 31.4, "H": 10.1, "Cl": 27.7}}, "ground_state": {"method": "r²SCAN", "program": "our DFT code", "energy_above_hull_meV_per_atom": 0, "magnetic_order": "none"}, "run_times": {"this_property": ["Our DFT code, r²SCAN single point with Bader charges (6 atoms, 375 k-points): 17 s on 4 vCPUs (Intel Xeon)."]}}